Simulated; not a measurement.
{"formula": "Nd2Zr2O7", "space_group": "Fd-3m", "property": "the electronic and static permittivities, Born charges and optical vibrations at Γ", "method": {"name": "the dielectric response, starting from the crystal as relaxed in PBE", "program": "our DFT code", "run_in": "PBE", "as_run": ["Our DFT code calculated the response to a field and the vibrations at Γ by perturbation theory in PBE, for the relaxed crystal."], "by_quantity": ["birefringence: PBE, of the electrons alone, at long wavelengths; in size", "refractive index: PBE, of the electrons alone, at long wavelengths"], "in_general": "Perturbation theory gives the electronic permittivity and, except in most magnets, the Born charges. Where it can't take the ground state's functional, another stands in. Harmonic vibrations give the ions' part. Against measurements, r²SCAN's electronic permittivity was typically 5% off (HSE06's 2%), at worst 31% high or 66% low, and the top frequency 3%. Across 120 crystals, r²SCAN's static permittivity was typically 4% off below 20, and 21% above. Our DFT code gives the electrons' response and force constants. A repeat uses VASP. Our own scripts take slopes where runs give only forces or Berry phases, impose symmetry and sum rules, find the modes, and apply Gonze and Lee's formulas.", "caveats": ["Our PAW files hold the 4f electrons of Nd in the core, as those of a trivalent ion, so its 4f moments and levels are left out unless a method treats that shell by name."]}, "notes": ["Our DFT code calculated the response to a field and the vibrations at Γ by perturbation theory in PBE, for the relaxed crystal."], "values": {"electronic_permittivity": 4.8, "static_permittivity": 43.7, "refractive_index": 2.191, "birefringence": 0, "lowest_optical_vibration_at_Γ_in_cm⁻¹": 25, "highest_vibration_at_Γ_without_the_longitudinal_shift_in_cm⁻¹": 725, "highest_vibration_at_Γ_with_the_longitudinal_shift_in_cm⁻¹": 725}, "structure": {"origin_choice": 2, "cell": {"a": 10.764}, "sites": [["Nd", "16c", 0, 0, 0], ["Zr", "16d", 0.5, 0.5, 0.5], ["O", "8a", 0.125, 0.125, 0.125], ["O", "48f", 0.4159, 0.125, 0.125]], "relaxed_in": "PBE", "starting_structure": "a measured one from the Crystallography Open Database"}, "notes_on_the_results": {"notes": ["Electronic permittivity ε∞, with the ions held: 4.80. Well below the gap and above the vibrations, the mean gives a refractive index of 2.191.", "Born charges in e, as means over directions: Nd +4.13, Zr +5.70 (principal values +4.98, +6.07 and +6.07), O1 −2.81, O2 −2.81 (principal values −4.02, −2.48 and −1.93).", "Static permittivity, with the ions free and the cell held: 43.7. Of the 38.9 that the ions add to the mean, 10.5 comes from the vibration at 81 cm⁻¹ (kinetic energy 49% Nd, 36% Zr and 15% O), 9.93 from that at 179 cm⁻¹ (46% Zr and 45% O) and 8.93 from that at 114 cm⁻¹ (71% Nd, 15% Zr and 14% O). The polar vibrations' mean frequency, weighted by what each adds and taken over inverse squares, is 120 cm⁻¹.", "Optical vibrations at Γ, without the longitudinal shift, run from 25 to 725 cm⁻¹, and number 63. The lowest one's kinetic energy is 99% Nd, and the highest one's 100% O. With the field that a long polar wave brings, the polar vibrations reach 639 cm⁻¹ at most, so the highest frequency is still the 725 of one that isn't polar."]}, "run_times": {"this_calculation": ["Our DFT code, PBE DFPT Γ-point phonons, permittivity and Born charges with their ground state (22 atoms, 3×3×3 k-mesh, 4×4×4 k-mesh for the field's response in a reduced basis): 67 s on 16 vCPUs (Intel Xeon)."]}}